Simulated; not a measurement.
{"formula": "C13H13Cl3CuN4O2", "space_group": "P-1", "property": "magnetic ground state among collinear orders", "method": {"name": "r²SCAN+rVV10", "program": "dft", "known_error": "On insulators without a U in our tests, it told rightly whether a magnet has a net moment or is an antiferromagnet in 124 of 135, missed measured ordered moments by 0.4 μB on average, and gave an order to 9 of 22 that really have none. Its competing phases and elements may have used any of our builds. Put on one zero, their energies agreed within 0.13 meV per atom in nine of ten, but about one magnetic run in fifty ended in another state."}, "notes": ["The moments are spins alone, and a site's is that within a sphere whose radius is about 0.4 of its atom's shortest bond.", "A label such as N1 counts that element's sites, in the structure's order.", "r²SCAN binds monovalent Cu in halides too weakly against divalent Cu and the metal, by 0.3 to 0.5 eV for each Cu atom in our tests against measurement. So it makes the real CuCl, CuBr and CuI unstable, and halides with less Cu too stable.", "Without a U, the gap in r²SCAN+rVV10 of a compound with moments on an open d shell can be several times too narrow."], "caution": "Some of these results are doubtful; see the notes after them.", "structure": {"cell": {"a": 8.703, "b": 9.149, "c": 9.712, "alpha": 80.85, "beta": 80.87, "gamma": 84.84}, "sites": [["Cu", "2i", 0.1971, 0.2522, 0.209], ["C", "2i", 0.0479, 0.5217, 0.8011], ["C", "2i", 0.0507, 0.2588, 0.8869], ["C", "2i", 0.093, 0.9059, 0.6599], ["C", "2i", 0.1069, 0.721, 0.0678], ["C", "2i", 0.1228, 0.6541, 0.7356], ["C", "2i", 0.1321, 0.3823, 0.8199], ["C", "2i", 0.1823, 0.5798, 0.091], ["C", "2i", 0.2524, 0.9124, 0.6106], ["C", "2i", 0.2845, 0.6521, 0.6886], ["C", "2i", 0.2946, 0.3825, 0.7694], ["C", "2i", 0.3497, 0.7857, 0.6259], ["C", "2i", 0.3661, 0.5108, 0.7081], ["C", "2i", 0.4567, 0.6765, 0.2921], ["O", "2i", 0.1265, 0.6437, 0.4136], ["O", "2i", 0.3481, -0.0023, 0.9066], ["N", "2i", 0.0302, 0.7806, 0.722], ["N", "2i", 0.107, 0.4618, 0.1548], ["N", "2i", 0.4082, 0.2682, 0.7668], ["N", "2i", 0.4792, 0.5304, 0.3294], ["H", "2i", 0.0182, 0.6732, 0.445], ["H", "2i", 0.0133, 1.0039, 0.6508], ["H", "2i", 0.1116, 0.15, 0.9022], ["H", "2i", 0.1346, 0.5364, 0.4381], ["H", "2i", 0.1741, 0.8129, 0.0141], ["H", "2i", 0.2956, 0.0184, 0.5609], ["H", "2i", 0.3062, 0.5604, 0.0563], ["H", "2i", 0.3365, 0.0018, 1.0079], ["H", "2i", 0.3449, 0.7376, 0.3081], ["H", "2i", 0.3944, 0.1577, 0.8152], ["H", "2i", 0.426, 0.916, 0.8905], ["H", "2i", 0.3923, 0.4594, 0.3732], ["H", "2i", 0.4744, 0.7878, 0.591], ["Cl", "2i", 0.2316, 0.3004, 0.4607], ["Cl", "2i", 0.2648, 0.0055, 0.2302], ["Cl", "2i", 0.4381, 0.3026, 0.0936]], "relaxed_in": "r²SCAN+rVV10", "starting_structure": "a measured one from the Crystallography Open Database"}, "values": {"magnetic_order": "antiferromagnetic", "kind_of_order_is_decided_in_this_method": false, "net_moment_μB_per_formula_unit": 0.0, "site_moments_μB": {"Cu": [0.61, -0.61], "N1": [0.06, -0.06], "N2": [0.05, -0.05], "Cl2": [0.08, -0.08], "Cl3": [0.09, -0.09]}, "list_of_orders": [{"order": "spins opposed in all of the Cu–Cu pairs at 6.68 Å, all at 7.31 Å, all at 7.52 Å and none at 7.77 Å", "energy_meV_per_magnetic_atom": -0.2}, {"order": "spins opposed in all of the Cu–Cu pairs at 6.68 Å, none at 7.31 Å, all at 7.52 Å and none at 7.77 Å", "energy_meV_per_magnetic_atom": -0.2}, {"order": "spins opposed in all of the Cu–Cu pairs at 6.68 Å, none at 7.31 Å, all at 7.52 Å and all at 7.77 Å", "energy_meV_per_magnetic_atom": -0.2}, {"order": "the ground state's order (spins opposed in all of the Cu–Cu pairs at 6.68 Å, all at 7.31 Å, all at 7.52 Å and all at 7.77 Å)", "energy_meV_per_magnetic_atom": -0.2}, {"order": "parallel spins", "energy_meV_per_magnetic_atom": 0}]}, "ground_state": {"method": "r²SCAN+rVV10", "program": "dft", "energy_above_hull_meV_per_atom": 175}, "notes_on_the_results": {"notes": ["By their coarse meshes of k-points, the list's energies can be several meV off.", "The lowest orders that were compared lie within 1 meV per magnetic atom of each other, so in this method the crystal would order only below about 10 K, if at all, unless other pairs of spins couple more strongly.", "The magnetic order is undecided, since the lowest states are too close to rank with confidence. One of them has a net moment of 1.0 μB per formula unit, and the values are for another. Spins are opposed in all of the Cu–Cu pairs at 6.68 Å and in all at 7.31 Å. The spins form alternating (010) layers, 4.5 Å apart. With its spins parallel, the net moment is 1.00 μB per formula unit, which counts the spin outside the spheres too.", "This is the lowest state found from 17 collinear starts. The list's distances and energies, per Cu, are from rougher runs with fewer k-points, on the structure relaxed from parallel spins. With the full k-points, and relaxed only where that promised a gain, this state lies 0.2 meV per Cu below parallel spins. Relaxing this order promised next to no gain, so its structure is the one to which the parallel start relaxed. The list leaves out further states, from −0.2 up."]}}